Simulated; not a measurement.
{"formula": "Au3TaTe4", "space_group": "P-43m", "property": "Raman spectrum", "method": {"name": "harmonic modes at Γ, from force constants by displacements in r²SCAN+rVV10, and Born charges and Raman tensors by perturbation theory in r²SCAN, with Placzek's formula for a powder's areas at 532 nm and 300 K, off resonance", "program": "The DFT code, with our own scripts for the modes, their symmetries and their areas", "known_error": "In our tests on 40 insulators, half of 110 measured Raman lines were met within 1.4%, and nine in ten within 7%; the line of largest area was the one that is measured strongest in 8 of 10 crystals (whose spectra we took from memory), and no efficiency was set against a measured one."}, "notes": ["Strongest means of largest area. Widths aren't calculated, and a narrow line may stand taller.", "Only a few kinds of bond are examined in naming a mode's motion, so it may also stretch others.", "Polar modes are given at their transverse frequencies, with only the Raman area that is scattered within about 15 cm⁻¹ of those. Their longitudinal and oblique waves scatter at other frequencies, and are left out of the lines, the total and the shares.", "Stability away from Γ wasn't calculated.", "The values leave out spin–orbit coupling.", "The remaining notes are on the crystal's structure and ground state.", "The gap in r²SCAN+rVV10 is typically 20 to 30% too narrow, by our tests."], "caution": "Some of these results are doubtful; see the notes after them.", "values": {"lines_allowed_by_symmetry": 6, "strongest_line_cm-1": 160, "strongest_line_percent_of_area": 51, "strongest_line_efficiency_1e-9_per_cm_per_sr": 8700, "total_efficiency_1e-9_per_cm_per_sr": 17000, "lines": [{"frequency_cm-1": 57, "symmetry": "T2", "area_percent_of_strongest": 12, "kinetic_energy_and_motion": "Au 61%, Te 32%"}, {"frequency_cm-1": 93, "symmetry": "T2", "area_percent_of_strongest": 39, "kinetic_energy_and_motion": "Au 59%, Ta 32%"}, {"frequency_cm-1": 145, "symmetry": "T2", "area_percent_of_strongest": 1, "kinetic_energy_and_motion": "Te 71%, Au 29%; stretches Au–Te"}, {"frequency_cm-1": 148, "symmetry": "E", "area_percent_of_strongest": 41, "kinetic_energy_and_motion": "Te 100%; stretches Au–Te"}, {"frequency_cm-1": 160, "symmetry": "A1", "area_percent_of_strongest": 100, "kinetic_energy_and_motion": "Te 100%; stretches Ta–Te"}, {"frequency_cm-1": 190, "symmetry": "T2", "area_percent_of_strongest": "<1", "kinetic_energy_and_motion": "Te 49%, Ta 45%; stretches Ta–Te"}], "optical_modes_by_where_symmetry_allows_them": {"Raman": "A1 + E", "Raman and infrared": "4T2", "neither Raman nor infrared": "2T1"}, "mean_electronic_permittivity": 9.64}, "structure": {"cell": {"a": 6.212}, "sites": [["Au", "3c", 0, 0.5, 0.5], ["Ta", "1b", 0.5, 0.5, 0.5], ["Te", "4e", 0.2468, 0.2468, 0.2468]], "relaxed_in": "r²SCAN+rVV10", "starting_structure": "a calculated one from the Alexandria database"}, "ground_state": {"method": "r²SCAN+rVV10", "program": "dft", "energy_above_hull_meV_per_atom": 8, "magnetic_order": "none"}, "notes_on_the_results": {"notes": ["In the vibration at 160 cm⁻¹, with the largest move of an atom taken as 0.1 Å, the first-order changes of length include +0.03 Å for Au–Te (2.70 Å long) and +0.10 Å for Ta–Te (2.72 Å long).", "With a least direct gap of only 1.50 eV in r²SCAN+rVV10, the Raman strengths are rough, and in our test a gap of 1.2 eV gave ZnO the wrong strongest line. They grow fast as a gap narrows, so any error in the gap shows in them, and a laser of 2.33 eV that is near the real gap, or above it, gives other strengths, by resonance."]}, "run_times": {"this_property": ["r²SCAN+rVV10 finite-difference Γ-point phonons with their ground state (8 atoms, 54 k-points): 20 s on 16 vCPUs (AMD EPYC).", "r²SCAN DFPT permittivity and Born charges with their ground state (8 atoms, 54 k-points, further k-points of its own for the field's response): 54 s on 4 vCPUs (AMD EPYC).", "r²SCAN DFPT Raman tensors and χ⁽²⁾ with their ground state (8 atoms, 4×4×4 k-mesh, 7×7×7 k-mesh for the density and further k-points of its own for the field's response): 2.1 min on 16 vCPUs (Intel Xeon).", "Together these used 43 vCPU-minutes."]}}